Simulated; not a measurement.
{"formula": "Ta5Sb", "space_group": "Cmmm", "property": "optical response and colour of a metal", "method": {"name": "r²SCAN", "program": "dft", "known_error": "In our tests on 21 metals, its reflectance near 633 nm missed the measured one by 4 percentage points in the median, but by 19 to 28 in copper, TiN and AuAl₂, and in an earlier test by 38 in VN."}, "notes": ["The spectrum is that of independent particles, without local fields or spin–orbit coupling. The free electrons' damping isn't calculated, but taken as 0.1 eV. The transitions between bands are smeared by 0.1 eV, and their lifetimes, which would smooth peaks and dips, are left out.", "A reflectance is a flat surface's at normal incidence, and the colour is that of its mirror reflection in daylight. They and ε are means over polarisations. The film is free-standing and has that mean ε, and the sunlight is AM1.5G. The sphere is far smaller than the wavelength, and a value for a range is a mean over photon energy.", "The lowest plasmon is taken as the first energy at which ε₁ rises through zero with an ε₂ under 2, or under 5 if that zero is sharp. The strongest peak of energy loss can lie far higher. Over 8 eV ε₁ often grazes zero, so the plasmon can be many eV wide, and another zero could have counted. Its energy hasn't been tested against measurement."], "structure": {"cell": {"a": 4.585, "b": 13.615, "c": 3.537}, "sites": [["Ta", "2a", 0, 0, 0], ["Ta", "4i", 0, 0.3288, 0], ["Ta", "4j", 0, 0.1626, 0.5], ["Sb", "2c", 0.5, 0, 0.5]], "relaxed_in": "r²SCAN", "starting_structure": "a calculated one from the Alexandria database"}, "values": {"unscreened_plasma_energy_of_free_electrons_eV": 3.89, "least_unscreened_plasma_energy_over_polarisations_eV": 3.27, "polarisation_of_plasmon_and_onset": "along c", "lowest_plasmon_eV": 20.95, "interband_onset_eV": null, "reflectance_percent": {"450 nm": 48, "550 nm": 54, "633 nm": 59, "650 nm": 60}, "permittivity_at_633_nm": {"ε1": -1.4, "ε2": 26}, "interband_ε2": {"0.5 eV": 55, "0.75 eV": 45, "1 eV": 39, "1.25 eV": 35, "1.5 eV": 34, "2 eV": 25, "3 eV": 16, "5 eV": 15}, "plasmonic_quality_−ε1/ε2_at_633_nm": 0.05, "colour_CIELAB": {"L*": 79, "a*": 1, "b*": 6, "C*": 7}, "sunlight_absorbed_by_an_opaque_piece_percent": 42, "daylight_through_a_10_nm_film_percent": 20, "width_of_hyperbolic_range_eV": 0.0, "absorption_of_a_small_sphere_in_water_um2_per_um3": {"400 to 700 nm": 12, "700 to 1350 nm": 3.8}, "mean_interband_ε2_from_800_to_2500_nm": 40}, "ground_state": {"method": "r²SCAN", "program": "dft", "energy_above_hull_meV_per_atom": 71, "magnetic_order": "none"}, "notes_on_the_results": {"notes": ["The free electrons' plasma energy is 3.89 eV (3.7 along a, 3.3 along b and 4.6 along c). The plasmon is given for light polarised along c, where the crystal conducts best. That polarisation's ε₁ first rises through zero at 0.88 eV, but with an ε₂ of 44 that is too damped to count as a plasmon. The lowest zero that is sharp, or has little loss, is the plasmon at 20.95 eV.", "For light polarised along c, the ε₂ of the transitions between bands is already over 1 at 0.3 eV, the lowest energy that is looked at, so no onset is given. A clear window, in which it stays under 1 just above the plasmon, is looked for only where the plasmon lies under 5 eV.", "At 633 nm, by axis, ε is 3.7 + 28i along a, −4.9 + 25i along b and −3.1 + 26i along c. Depending on the polarisation, it reflects 57% along a, 61% along b and 60% along c, a contrast of 4 points.", "The absorption of a small sphere of it in water has no strong, clear peak between 0.5 and 5 eV, but rises to 34 μm² per μm³ by 5 eV. The sphere's plasmon needs ε₁ near −3.5 and a small ε₂.", "From 4.22 eV to 5.19 eV, ε₁ is negative for one polarisation and positive for another, and that is the widest of several such stretches. But to count as hyperbolic it has to be larger in size than ε₂ in both, and no such range is 0.05 eV wide. Within that stretch it comes nearest at 4.46 eV, where ε is 0.14 + 15i along a, −1.8 + 17i along b and 2.1 + 19i along c."]}, "run_times": {"this_property": ["r²SCAN single point with independent-particle optics (6 atoms, 560 k-points, 140-point k-mesh for the optics, 99 bands, k·p interpolation between the k-points): 56 s on 4 vCPUs (AMD EPYC)."]}}